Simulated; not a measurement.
{"material": "amorphous Ge₁₂Te₅₁Se₃₇", "family": "selector and phase-change alloys", "design": {"base": "Te", "second": "Se", "second_percent": 37, "third": "Ge", "third_percent": 12, "fourth": null, "fourth_percent": 0}, "nominal_atomic_percent": {"Ge": 12.0, "Se": 37.0, "Te": 51.0}, "method": "One cell of this glass, which learned potentials quenched from the melt and DFT then relaxed. One cell's values scatter about the glass's. The melts were cooled under a load, which was chosen to bring six trial glasses near their measured densities. So fast a quench leaves more disorder than a real glass has, and the composition may really crystallise or unmix. VASP then calculated the cells in r²SCAN+rVV10 at one k-point, without spin. A cell counts as relaxed if no force is over 0.15 eV/Å. A learned potential proposes how the ions follow a strain or a field, and directions in which it slides are pinned. That can leave one cell's modulus a fifth too high. The moduli are Voigt's averages, an upper bound. Neighbours are counted within 0.4 Å of the sum of their covalent radii but not across four-membered rings, and their means are over the atoms. The mean bond length averages each kind of bond's median. The formation energy is from the elements' crystals and molecules, whose runs had their own cutoff and k-meshes, with no correction. The electrons' responses are plain r²SCAN's. The spectrum is of independent electrons on a finer mesh, with the empty bands raised by HSE06's shift. Tauc's line is fitted where α is 100,000 to 400,000 per cm. The index is at 1550 nm, from that spectrum alone. The index leaves out the defects' absorption, below the Tauc gap or under 0.25 eV in r²SCAN. A nearly gapless cell's index can be a fifth from the others'.", "check_against_measurements": {"summary": "Against measurements on chalcogenide films and glasses, this method's mean error, and its root-mean-square error in a change, were: density 3% low and 4% (32 cases, and 1 with no value); Young's modulus 14% low and 20% (32 cases); index 7% high and 11% (18 cases); dielectric constant κ 4% high and 24% (8 cases, and 2 with no value); Tauc gap 22% low and 29% (27 cases). Over amorphous materials of all sorts, they were 1% high and 2% for 50 bond lengths, and 1% high and 13% for 53 coordination numbers. Between like materials the Tauc gap did no better than predicting no change. There were too few cases to judge dielectric constant κ. No formation energy or thermal conductivity was compared.", "properties": {"density": {"bar": "met", "least_change_taken_as_resolved": "10%"}, "Young's modulus": {"bar": "missed, with an error in a change of 20%, against a bar of 13% and 44% for predicting no change", "least_change_taken_as_resolved": "22%"}, "refractive index": {"bar": "missed, with an error in a change of 11%, against a bar of 3.5% and 22% for predicting no change", "least_change_taken_as_resolved": "13%"}, "mean bond length": {"bar": "missed, with an error in a change of 2.7% among films, against a bar of 2% and 22% for predicting no change", "least_change_taken_as_resolved": "4%"}, "mean coordination number": {"bar": "missed, with an error in a change of 13% (15% among films), against a bar of 10% and 69% for predicting no change", "least_change_taken_as_resolved": "17%"}}, "failed": {"Tauc gap, between like materials": "an error in a change of 29%, against a bar of 9% and 24% for predicting no change"}}, "atoms_in_the_cell": {"Ge": 12, "Se": 37, "Te": 51}, "density_g_per_cm3": 4.968, "youngs_modulus_gpa": 15.206, "mean_coordination": 2.32, "mean_bond_length_angstrom": 2.571, "formation_energy_ev_per_atom": -0.001, "static_dielectric_constant": 14.992, "refractive_index": 3.396, "tauc_gap_ev": 0.954, "bulk_modulus_gpa": 12.53, "shear_modulus_gpa": 5.859, "electronic_dielectric_constant": 10.62, "hse06_gap_between_levels_at_gamma_ev": 1.189, "failures": [], "structure_from_the_learned_potential": {"cubic_cell_side_angstrom": 14.962, "positions_angstrom": {"Ge": [[11.24, 0.649, 8.322], [6.168, 6.195, 13.645], [8.115, 14.296, 2.205], [2.34, 6.83, 14.466], [8.468, 4.704, 1.211], [5.248, 2.873, 12.213], [14.014, 0.854, 10.475], [8.462, 4.613, 4.421], [12.943, 1.21, 13.894], [10.367, 1.722, 0.534], [6.931, 0.248, 10.543], [9.852, 3.906, 7.548]], "Se": [[9.634, 5.959, 8.721], [11.35, 7.707, 14.507], [1.967, 12.901, 8.969], [4.518, 9.758, 5.867], [7.081, 14.211, 4.312], [1.472, 6.768, 9.04], [6.6, 14.684, 0.423], [0.325, 14.2, 5.153], [9.16, 12.287, 1.417], [12.515, 2.775, 0.685], [6.928, 6.216, 11.383], [10.64, 0.377, 6.075], [4.572, 14.898, 10.713], [1.069, 7.264, 12.516], [1.924, 4.517, 14.885], [1.34, 1.046, 10.655], [7.884, 6.805, 0.213], [14.897, 14.898, 14.24], [11.024, 9.265, 3.052], [5.474, 4.049, 14.281], [8.692, 3.038, 14.484], [6.756, 4.205, 2.843], [9.71, 1.031, 2.705], [4.188, 9.669, 8.204], [9.913, 2.328, 9.313], [4.392, 0.758, 12.931], [3.841, 4.163, 10.87], [13.45, 1.546, 8.286], [7.364, 2.498, 11.203], [8.687, 6.821, 5.246], [1.536, 8.035, 1.4], [12.843, 2.458, 11.858], [4.485, 7.858, 14.081], [10.951, 14.879, 14.059], [10.862, 13.81, 9.789], [8.045, 3.128, 6.19], [3.987, 4.704, 7.092]], "Te": [[1.475, 13.414, 11.508], [13.872, 10.53, 13.275], [10.952, 9.593, 5.688], [0.675, 12.075, 1.573], [2.189, 10.876, 3.666], [0.843, 1.523, 1.217], [6.122, 12.417, 8.059], [13.249, 13.39, 10.968], [8.09, 10.427, 5.212], [2.691, 12.346, 14.697], [10.648, 12.687, 5.996], [5.974, 12.135, 12.898], [4.798, 7.289, 5.175], [6.974, 10.973, 1.209], [3.76, 9.242, 2.117], [13.663, 6.457, 1.243], [0.247, 4.649, 9.806], [8.166, 13.47, 12.111], [11.073, 10.131, 13.818], [7.565, 14.768, 8.075], [5.055, 12.675, 3.674], [1.141, 1.156, 6.608], [12.997, 6.172, 6.72], [10.763, 6.127, 12.521], [7.906, 10.609, 9.336], [3.844, 1.331, 5.715], [11.784, 10.115, 9.547], [2.06, 10.613, 12.575], [12.245, 5.747, 9.373], [3.472, 4.561, 2.026], [14.34, 5.17, 3.626], [1.515, 5.452, 6.823], [1.664, 3.495, 3.815], [11.901, 3.732, 5.9], [6.813, 6.827, 6.958], [1.648, 10.434, 8.514], [4.009, 2.682, 8.659], [6.093, 9.849, 11.18], [12.178, 12.68, 3.588], [13.934, 9.606, 5.84], [3.826, 13.532, 6.041], [13.635, 11.392, 7.901], [13.596, 8.808, 11.137], [2.862, 14.794, 2.156], [13.442, 9.028, 2.375], [14.683, 5.043, 12.579], [7.521, 8.92, 3.034], [13.402, 0.079, 3.546], [10.516, 4.789, 2.847], [5.011, 1.461, 1.423], [8.788, 7.946, 11.776]]}}, "structure_relaxed_by_dft": {"cubic_cell_side_angstrom": 15.1, "positions_angstrom": {"Ge": [[11.262, 0.23, 8.228], [6.052, 6.114, 13.562], [8.313, 14.948, 2.327], [2.239, 6.61, 14.381], [8.356, 5.153, 1.034], [5.255, 2.804, 12.394], [14.04, 0.694, 10.406], [8.56, 4.907, 4.243], [12.918, 1.36, 13.882], [10.435, 2.152, 0.49], [6.956, 0.093, 10.891], [9.918, 3.713, 7.272]], "Se": [[9.581, 5.561, 8.693], [10.579, 8.485, 0.421], [1.905, 12.879, 9.011], [4.673, 9.92, 6.524], [7.195, 14.85, 4.413], [1.431, 6.556, 9.484], [6.838, 0.234, 0.5], [0.223, 14.595, 5.065], [9.569, 13.035, 1.686], [12.669, 3.059, 0.463], [7.308, 5.848, 11.559], [10.78, 14.611, 5.976], [4.585, 14.874, 10.934], [0.406, 7.28, 13.006], [1.772, 4.348, 15.08], [1.23, 0.903, 10.713], [7.412, 7.158, 0.081], [14.75, 14.945, 14.33], [12.336, 10.438, 2.401], [5.409, 4.008, 14.448], [8.738, 3.414, 14.533], [6.745, 4.625, 2.743], [9.95, 1.546, 2.733], [3.999, 9.467, 8.738], [9.859, 2.019, 8.932], [4.32, 0.717, 13.086], [3.868, 4.092, 11.009], [13.441, 1.215, 8.162], [7.356, 2.39, 11.342], [8.769, 6.954, 5.439], [2.184, 7.948, 1.291], [12.851, 2.383, 11.698], [4.077, 7.369, 13.05], [10.813, 0.284, 14.151], [10.854, 13.884, 10.043], [8.236, 3.082, 5.722], [4.017, 4.613, 7.243]], "Te": [[1.394, 13.436, 11.583], [13.065, 10.384, 13.032], [12.243, 9.039, 4.651], [0.764, 12.276, 2.093], [3.293, 10.638, 3.313], [0.803, 1.18, 1.057], [6.492, 12.151, 8.653], [13.288, 13.419, 11.085], [7.999, 10.945, 5.755], [2.182, 12.369, 14.677], [10.616, 12.046, 6.089], [5.826, 12.354, 13.56], [4.803, 7.668, 5.29], [7.665, 11.336, 1.432], [4.28, 9.473, 1.055], [13.928, 6.764, 1.329], [0.021, 4.503, 10.097], [8.048, 13.633, 12.734], [10.486, 10.53, 13.998], [7.756, 14.597, 8.499], [5.481, 12.92, 3.782], [1.313, 1.065, 6.731], [13.014, 6.09, 6.988], [11.067, 6.564, 13.86], [8.069, 10.575, 10.372], [3.965, 0.974, 5.939], [11.589, 10.072, 8.921], [1.594, 10.575, 12.675], [12.148, 5.269, 9.493], [2.995, 4.42, 2.289], [14.518, 6.485, 4.006], [1.564, 5.419, 7.165], [0.842, 4.054, 3.933], [12.014, 3.863, 5.69], [6.733, 6.656, 6.937], [1.544, 10.385, 8.744], [4.079, 2.606, 8.835], [6.044, 9.961, 12.035], [13.094, 13.068, 2.711], [14.585, 9.74, 5.858], [4.127, 13.332, 6.288], [13.683, 11.518, 7.875], [12.708, 8.579, 10.943], [3.463, 14.42, 2.283], [14.711, 9.458, 1.533], [14.52, 4.903, 12.806], [8.369, 9.499, 3.394], [14.09, 0.779, 3.201], [10.488, 5.383, 2.543], [5.022, 1.527, 1.753], [9.41, 7.312, 11.809]]}}, "run_times": ["melt and quench on a learned NEP in LAMMPS, and an anneal on PET-MAD-S 1.6, 6 runs (100 atoms): 850 to 1,045 s each on 4 vCPUs (AMD EPYC).", "r²SCAN+rVV10 relaxation in VASP, 6 runs (100 atoms): 892 to 3,422 s each on 16 vCPUs (AMD EPYC, Intel Xeon).", "r²SCAN response to a field in VASP, 2 runs (100 atoms): 3,042 to 6,112 s each on 16 vCPUs (AMD EPYC).", "r²SCAN+rVV10 force constants in VASP, 2 runs (100 atoms): 1,093 to 1,100 s each on 16 vCPUs (AMD EPYC).", "r²SCAN+rVV10 elastic constants in VASP, 6 runs (100 atoms): 1,254 to 2,064 s each on 16 vCPUs (AMD EPYC).", "HSE06 levels in VASP, 4 runs (100 atoms): 218 to 1,354 s each on 16 vCPUs (AMD EPYC, Intel Xeon).", "r²SCAN optical spectrum in VASP, 4 runs (100 atoms): 443 to 1,196 s each on 16 vCPUs (AMD EPYC, Intel Xeon).", "r²SCAN response to a field in VASP, with no result, 2 runs: 75 to 134 s each on 16 vCPUs (AMD EPYC, Intel Xeon)."]}